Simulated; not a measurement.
{"formula": "Mg2ZnO3", "space_group": "P-3m1", "property": "point defect", "of": {"defect": "interstitial O"}, "method": {"name": "r²SCAN supercell at one k-point, searched from several starting structures in PBEsol, corrected for its size, and set against HSE06's band edges", "program": "VASP 6.6.1, with our DFT code for the band edges and the permittivity, and pydefect 0.10.1 for the correction", "known_error": "This sort of defect wasn't checked systematically, but donors' levels deeper than 0.1 eV were 0.4 eV from measured ones on average, and anion vacancies' 0.6 eV; formation energies were 0.5 eV off for Schottky and Frenkel pairs, nearly all in halides, and a like calculation of neutral oxygen vacancies was 0.8 eV off."}, "notes": ["Charges from +2 to −2 were calculated, in a supercell of 96 atoms whose images lie 10.4 Å apart. There, at one mean-value k-point, away from Γ, VASP relaxed 16 defect structures with PBEsol, and then, with r²SCAN, the best at each charge that the defect held. A relaxation stops, often at its first step in the second functional, once it is predicted to gain under 4 meV more in the first or 8 meV in the second, and that gain is counted. One that runs out of steps may have up to 50 meV left. The size correction (after Kumagai and Oba) uses a static permittivity of 12.3 to 14.2 by axis.", "O₂ is taken as no richer than at 1000 K and 1 bar, and all else is at 0 K.", "The remaining notes are on the crystal's structure and ground state.", "The gap in r²SCAN is typically 20 to 30% too narrow, by our tests."], "caution": "Some of these results are doubtful; see the notes after them.", "values": {"host_band_gap_eV": 4.97, "stable_charges": null, "transition_levels": [{"charges": "+1/0", "above_valence_band_eV": null, "below_conduction_band_eV": null}, {"charges": "0/-2", "above_valence_band_eV": 4.05, "below_conduction_band_eV": 0.92}], "formation_energy_with_fermi_level_at_valence_band_top_eV": {"+1": null, "0": 3.46, "-1": 7.64, "-2": 11.55}, "formation_energy_with_fermi_level_in_mid_gap_eV": 3.46, "growth_for_these_energies": {"favours_the_defect": "most", "chemical_potentials_from_elements_at_0_K_eV": {"O": -1.1}, "in_equilibrium_with": ["the phases into which the crystal would decompose, in its place", "O₂ gas at 1000 K and 1 bar"]}, "opposite_growth": {"chemical_potentials_from_elements_at_0_K_eV": {"O": -3.27}, "in_equilibrium_with": ["the phases into which the crystal would decompose, in its place", "elemental Zn", "solid ZnO from the Materials Project"], "adds_to_formation_energy_eV": 2.17}, "unpaired_electrons": {"+1": 1, "0": 0, "-2": 0}, "capture_of_a_carrier": {"charge_before": -2, "captures": "hole", "zero_phonon_line_eV": 3.91, "relaxation_energy_eV": null, "mean_phonon_energy_meV": null, "huang_rhys_factor": null, "classical_barrier_to_nonradiative_capture_eV": null, "emission_peak_if_radiative_eV": null, "emission_width_at_300_K_eV": null}}, "structure": {"cell": {"a": 2.991, "c": 7.307}, "sites": [["Mg", "2d", "1/3", "2/3", 0.3341], ["Zn", "1a", 0, 0, 0], ["O", "1b", 0, 0, 0.5], ["O", "2d", "1/3", "2/3", 0.8283]], "relaxed_in": "r²SCAN", "starting_structure": "a calculated one from the Materials Project"}, "ground_state": {"method": "r²SCAN", "program": "our DFT code", "energy_above_hull_meV_per_atom": 34, "magnetic_order": "none"}, "notes_on_the_results": {"notes": ["Aligned by the mean electrostatic potential, HSE06's valence-band top lies 0.92 eV below r²SCAN's, and its conduction-band bottom 0.17 eV above r²SCAN's, whose gap is 3.88 eV with the supercell's settings. Unless it is said below, a deep level stays put while those edges move, so its depth changes by that edge's shift.", "The level (0/−2) takes more than one electron at once (negative U), and there the charge −1 lies 0.14 eV higher.", "At a charge of −2, it has 3 Zn at 1.85 Å and 1 Mg at 1.89 Å. At a charge of 0, it has 1 O at 1.44 Å. At a charge of +1, with one unpaired electron and 49% of the atoms' spin on four O, it has 1 O at 1.41 Å.", "These energies put the crystal 34 meV per atom above its competing phases of other formulas, so it is taken as level with them, which narrows the chemical potentials' range or fixes them. From its element at 0 K, whatever else that would form, it costs 1.10 eV less.", "At a charge of −2 the defect can capture a hole from the valence-band top, which frees 3.91 eV. The energy that the atoms then give to phonons is too sensitive to the small forces that were left on the initial structure, so it isn't given, and nor is what follows from it. Any error in HSE06's gap passes into these energies. This capture is at the level (−1/−2), 3.91 eV above the valence-band top and 1.06 eV below the conduction-band bottom. That isn't among the levels above, since the state at a charge of −1 seems to miss being stable by 0.14 eV (which isn't settled) where it comes nearest. In that state, with one unpaired electron and 87% of the atoms' spin on two O, it has 3 Zn at 1.88 Å, 1 O at 1.94 Å and 1 Mg at 2.30 Å, and one O atom has moved 0.7 Å away from it. The hole is taken from its band's edge, though by this method it first traps itself in this crystal, by 0.51 eV, which would lower the zero-phonon line by as much.", "This method gives each carrier all of its band edge's move from r²SCAN to HSE06, or none of it, though a carrier may really take a part. Carriers that several atoms near the defect share are given none, which may leave the calculated state too low at a charge of +1. Carriers in a wide orbital are given all of it, which raises the calculated state by 1.8 eV at a charge of +2, and may be too much. So the energy at a charge of +2 or +1 turns on that, and isn't settled. That leaves the list of stable charges and the level (+1/0) unsettled.", "These numbers aren't settled, and are only for information. The charges that came out stable are +1, 0 and −2. With the Fermi level at the valence-band top, the formation energy came out at 3.79 eV at a charge of +2 and 2.51 eV at +1. Counted from the valence-band top, the runs put the level (+1/0) at 0.95 eV.", "Each charge's spin was chosen at a k-point that splits degenerate levels, and in PBEsol unless another came close there, so a higher one may be the true one. Only its likeliest places were calculated, so a lower one may have been missed. Only the nearest neighbours are listed, so longer bonds may be left out. HSE06 often makes so wide a gap too narrow, by a few tenths of an eV or, in the widest, by over 2 eV, so levels may lie further from one edge or both than is given, and one just inside the true gap may be missed. The edges' error also passes into the formation energies of charged states, and of those with a shallow or localised carrier.", "The remaining notes are on the crystal's structure and ground state.", "Learned potentials relaxed some other structures of this formula and put them higher, and DFT didn't calculate them, so one may still be lower."]}, "run_times": {"this_property": ["Our DFT code, r²SCAN single point (6 atoms, 243 k-points): 3 s on 4 vCPUs (AMD EPYC 9R45).", "Our DFT code, HSE06 single point with band energies (6 atoms, 147 k-points, bands at 3 k-points): 15 s on 16 vCPUs (AMD EPYC).", "Our DFT code, r²SCAN single point with band energies (6 atoms, 400 k-points, bands at 4 k-points): 3 s on 4 vCPUs (AMD EPYC 9R45).", "Our DFT code, r²SCAN DFPT Γ-point phonons, permittivity and Born charges with their ground state (6 atoms, 243 k-points, further k-points of its own for the field's response): 12 s on 4 vCPUs (AMD EPYC 9R45).", "pydefect, finite-size charge corrections, 17 runs: 2 to 4 s each on 4 vCPUs, summing to 39 s.", "Its runs, timed or not, include those on the perfect crystal, and any on an element, but not those behind its hull of competing phases."]}}